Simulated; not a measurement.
{"formula": "SrIrTeO6", "space_group": "P312", "property": "surface energy and band edges", "of": {"face": "(0 0 0 1)", "termination": "half a plane of IrTe, with 3 O at 1.08 Å beneath it as cut"}, "method": {"name": "r²SCAN on a slab, with HSE06 for the band edges that are marked so", "program": "dft", "known_error": "Magnets with a gap are untested, and on ten faces of other crystals ionisation energies were on average 0.8 eV too low in r²SCAN and 0.4 eV off in HSE06, and up to 1.7 and 1.1 too low."}, "notes": ["The slab was started in the crystal's magnetic order, and no other was tried at the face.", "The band edges are the crystal's own, and leave out the face's states in the gap.", "The moments are sizes, for each element's outermost atoms, however deep those lie. Each is within a sphere whose radius is about 0.4 of its atom's shortest bond, so a change in that bond at the face changes the value by that alone.", "The cut leaves half of one plane on each side, and a face that ends in a whole plane can have very different values.", "The cut breaks 12.5 Ir–O (1.95 to 2.03 Å) and 12.5 Te–O (1.94 to 1.98 Å) bonds per nm², for the two new faces together.", "The slab's atoms weren't shaken in DFT, so any distortion that orders the orbitals at the face may have been missed. In our tests with a U on six faces whose ions have a choice of orbitals, shaking lowered two surface energies, by 12 and 23%.", "The slab is bare and stoichiometric. A learned potential (PET-OMat) chose its cut and starting positions, from which r²SCAN relaxed it, with its middle held. A reconstruction may have been missed.", "The values leave out spin–orbit coupling.", "The remaining notes are on the crystal's structure and ground state.", "The magnetic orders were compared without spin–orbit coupling, which is strong on Ir, and can change which is lowest.", "r²SCAN can choose the wrong magnetic order, or give one to a crystal that really has none."], "caution": "Some of these results are doubtful; see the notes after them.", "structure": {"cell": {"a": 5.256, "c": 5.368}, "sites": [["Sr", "1a", 0, 0, 0], ["Ir", "1d", "1/3", "2/3", 0.5], ["Te", "1f", "2/3", "1/3", 0.5], ["O", "6l", 0.3753, 0.0071, 0.7008]], "relaxed_in": "r²SCAN", "starting_structure": "a calculated one, made by putting other elements into a structure from the Materials Project or the Crystallography Open Database and relaxing it with the learned potential PET-OMat", "slab": {"atoms": 72, "thickness_A": 21.5, "surface_cell": {"a": 5.32, "b": 9.0, "gamma": 90.0}}}, "values": {"surface_energy_J_per_m2": 1.18, "ionisation_energy_eV": 5.61, "electron_affinity_eV": 5.18, "ionisation_energy_hse06_eV": 6.14, "electron_affinity_hse06_eV": 4.38, "gap_at_face_eV": 0.12, "empty_surface_states_below_conduction_bottom_eV": 0.3, "tensile_surface_stress_averaged_over_directions_N_per_m": 0.4, "outer_atoms_move_out_from_slab_middle_A": {"Ir": -0.81, "Te": -0.21}, "moment_within_spheres_of_topmost_atoms_μB": {"Ir": 0.33}, "their_moment_within_spheres_in_the_crystal_μB": {"Ir": 0.46}}, "ground_state": {"method": "r²SCAN", "program": "dft", "energy_above_hull_meV_per_atom": 28, "magnetic_order": "antiferromagnetic", "kind_of_order_is_decided_in_this_method": false}, "notes_on_the_results": {"notes": ["Relaxing forms new Ir–O bonds of 1.77 Å in place of severed ones.", "It moves O atoms by up to 1.6 Å, so the values are of a face that has rearranged, and may no longer end as it was cut.", "Another cut of this face gives 0.88 J/m².", "The remaining notes are on the crystal's structure and ground state.", "The magnetic order is undecided, since the lowest states are too close to rank with confidence.", "A distortion to a lower symmetry strains the crystal by up to 1.5% and shifts atoms by up to 0.05 Å, which is averaged out in the structure that is given.", "Without a U, the gap in r²SCAN of a compound with moments on an open d shell can be several times too narrow."]}, "run_times": {"this_property": ["The learned potential PET-OMat, first guess at the structure, which DFT may not use (18 atoms): 9 s on 4 vCPUs (AMD EPYC).", "The learned potential PET-OMat, screening and relaxations of candidate slabs, 5 runs: from 63 s (at most 96 atoms, 1 face) to 4.6 min (at most 96 atoms, 8 faces) on 16 vCPUs, summing to 13 min.", "r²SCAN single point, 22 runs (spin-polarised): from 23 s (18 atoms, 120 k-points) to 14 min (90 atoms, 44 k-points, cell with vacuum) on 16 vCPUs, summing to 73 min.", "r²SCAN relaxation in a fixed cell, 11 runs (spin-polarised, cell with vacuum): from 78 s (54 atoms, 15 k-points, 7 steps) to 12 min (90 atoms, 21 k-points, 8 steps) on 16 vCPUs, summing to 51 min.", "HSE06 single point with band energies (18 atoms, 30 k-points, bands at 4 k-points, spin-polarised): 51 s on 16 vCPUs (AMD EPYC).", "r²SCAN single point with band energies (18 atoms, 30 k-points, bands at 1 k-point, spin-polarised): 18 s on 4 vCPUs (AMD EPYC).", "r²SCAN single point with band energies, 3 runs (spin-polarised): from 16 s (18 atoms, 75 k-points, bands at 1 k-point) to 8.3 min (72 atoms, 77 k-points, bands at 22 k-points, cell with vacuum) on 16 vCPUs, summing to 13 min.", "HSE06 single point, 4 runs (spin-polarised, cell with vacuum): from 4.4 min (36 atoms, 12 k-points) to 9.2 min (54 atoms, 8 k-points) on 16 vCPUs (AMD EPYC), summing to 26 min.", "Together these used 47 vCPU-hours.", "These runs were for 4 cuts of its faces together."]}}